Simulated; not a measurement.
{"formula": "Ti3Nb3Pt2", "space_group": "R32", "property": "relaxed structure and formation energy", "method": {"name": "r²SCAN", "program": "dft", "known_error": "On alloys and other crystals with few anions or none in our tests, it missed measured formation enthalpies by 0.05 eV per atom and volumes by 1.5% on average. Its competing phases and elements may have used any of our builds. Put on one zero, their energies agreed within 0.13 meV per atom in nine of ten, but about one magnetic run in fifty ended in another state."}, "notes": ["A learned potential took the relaxation's first steps, and DFT finished it. No distortion of lower symmetry was looked for, except any that an order of spins or orbitals brings, so the crystal may be unstable against one.", "The values with spin–orbit coupling rest on a further run, with no atom moved. All the others leave it out.", "The hull is built from a list of measured and predicted phases of these elements, in the same method. Most of those were relaxed by a learned potential and then loosely by DFT, which in a few left the potential's cell as it was.", "In our tests the cohesive energies of 22 transition metals missed by 0.4 eV per atom on average, and a compound carries its elements' errors in proportion.", "The states at the Fermi level are averaged over about 0.1 eV.", "The formation energy is relative to ω-Ti (lower in r²SCAN than its usual form), bcc Nb and fcc Pt.", "Our list of phases has no other structure of this formula, so none was compared."], "values": {"formation_energy_eV_per_atom": -0.625, "energy_above_hull_meV_per_atom": 0, "cohesive_energy_eV_per_atom": 6.21, "band_gap_eV": 0.0, "states_at_fermi_level_per_eV_per_atom": 0.53, "unenhanced_sommerfeld_coefficient_mJ_per_K2_per_mol_of_atoms": 1.25, "density_g_per_cm3": 10.21, "volume_Å3_per_atom": 16.52, "magnetic_order": "none", "formation_energy_with_spin_orbit_eV_per_atom": -0.634, "band_gap_with_spin_orbit_eV": 0.0, "states_at_fermi_level_with_spin_orbit_per_eV_per_atom": 0.54, "dimensions_of_bonding": 3, "is_polar": false, "nearest_neighbours_Å": {"Ti–Nb": 2.55, "Ti–Pt": 2.82}, "neighbours": {"Ti": "6 Nb (2 at 2.55, 2 at 3.09 and 2 at 3.15 Å), 4 Pt (2 at 2.82 and 2 at 2.86 Å) and 4 Ti (2 at 3.07 and 2 at 3.14 Å)", "Nb": "6 Ti (2 at 2.55, 2 at 3.09 and 2 at 3.15 Å), 4 Pt (2 at 2.83 and 2 at 2.87 Å) and 4 Nb (2 at 3.11 and 2 at 3.15 Å)", "Pt": "6 Ti (3 at 2.82 and 3 at 2.86 Å) and 6 Nb (3 at 2.83 and 3 at 2.87 Å) [icosahedron]"}, "lowest_mixture_of_other_formulas": [{"formula": "TiNb2Pt", "space_group": "Ama2", "share_of_atoms": 0.5, "formation_energy_eV_per_atom": -0.579, "structure_is_by_analogy": true}, {"formula": "Ti2NbPt", "space_group": "Ama2", "share_of_atoms": 0.5, "formation_energy_eV_per_atom": -0.653, "structure_is_from": "OQMD"}], "energy_above_that_mixture_meV_per_atom": -9}, "structure": {"cell": {"a": 7.197, "c": 8.837}, "sites": [["Ti", "9d", 0.2465, 0, 0], ["Nb", "9e", 0.7472, 0, 0.5], ["Pt", "6c", 0, 0, 0.2488]], "relaxed_in": "r²SCAN", "before_relaxation": {"source": "a calculated one from the Open Quantum Materials Database", "space_group": "R32", "cell": {"a": 7.209, "c": 8.854}, "sites": [["Ti", "9d", 0.2472, 0, 0], ["Nb", "9e", 0.7475, 0, 0.5], ["Pt", "6c", 0, 0, 0.2475]]}}, "notes_on_the_results": {"notes": ["The relaxed crystal is itself among the listed phases, one from OQMD.", "No lower state came from starting with parallel or opposed spins."]}, "run_times": {"relaxation_and_ground_state": ["The learned potential PET-MAD, first guess at the structure, which DFT may not use (8 atoms): 17 s on 4 vCPUs (AMD EPYC).", "r²SCAN single point, 8 runs: from 10 s (8 atoms, 256 k-points, light settings) to 39 s (16 atoms, 128 k-points, spin-polarised, light settings) on 4 vCPUs (AMD EPYC), summing to 2.9 min.", "r²SCAN single point, 3 runs (16 atoms, 128 k-points, spin-polarised, light settings): 17 to 21 s each on 16 vCPUs (AMD EPYC), summing to 57 s.", "r²SCAN relaxation (8 atoms, 250 k-points, 5 steps): 23 s on 4 vCPUs (AMD EPYC).", "r²SCAN single point with band energies (8 atoms, 500 k-points, bands at 182 k-points): 11 s on 16 vCPUs (AMD EPYC).", "r²SCAN single point with density of states (8 atoms, 128 k-points, 1,024-point k-mesh for the density of states): 20 s on 4 vCPUs (AMD EPYC).", "r²SCAN+SOC single point with density of states (8 atoms, 128 k-points, 1,024-point k-mesh for the density of states): 20 s on 16 vCPUs (AMD EPYC).", "Together these used 39 vCPU-minutes."]}}